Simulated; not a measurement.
{"guest": "W", "face": "Nb(110)", "about": "W in place of Nb, from the face inwards. That bears on whether it gathers at the face of a growing film of Nb, or is buried in it.", "method": "Plane-wave PAW DFT in VASP 6.6.1, with its usual datasets at 450 eV. rev-vdW-DF2 made the structures, from the proposals of the learned potential PET-MAD. RPBE, BEEF-vdW and r²SCAN+rVV10 are single points on those, with all lengths scaled to each one's own lattice. The face is an ideal one, in a small cell with no other defect, and energies are electronic unless they say otherwise. The slab is Nb48, 11.6 Å thick with its lowest 16 atoms held, in a cell of 0.61 nm² by 25.1 Å. Its k-mesh is 3×3 for structures and 4×4 shifted for energies, which are extrapolated from a Gaussian smearing of 0.2 eV, and have a dipole correction. The slab's runs have no spin, and each state was tested for a magnet from one start in rev-vdW-DF2. Against rev-vdW-DF2's, lengths are +1.2% in RPBE, +0.8% in BEEF-vdW, +0.1% in r²SCAN+rVV10. The guest is counted from solid W, and the atom that it replaces from solid Nb.", "search": "One Nb atom was replaced in each of 3 of its planes. At each site, PET-MAD relaxed 32 starts up to 1.5 Å off the site, and DFT the lowest one or two that stayed within 2.4 Å of it and left the other atoms on theirs. Any structure in which whole planes of the film had slid was set aside, even if lower, since these values are for the unfaulted film. The guest may be lower between the atoms, on top of the face, or where a neighbour has filled the site, none of which is sought here, and nor is any barrier.", "known_errors": ["Our check against measurements, mostly quoted ones, had only lone atoms in pure metals, with no halogen and only two on a lattice site. It added the interstitials' zero-point energies. For the deepest H's energy against the enthalpy of solution in the bulk, in 14 cases (H), rev-vdW-DF2 was off by a mean 0.11 eV (24% of their mean size), and by 21% in the changes between them, which met our mark. The first figure is 42% in RPBE, 52% in BEEF-vdW and 23% in r²SCAN+rVV10. For the face's state against the deepest, beside the enthalpy of segregation, in 15 cases (C, S, Si and H), rev-vdW-DF2 was off by a mean 0.29 eV (23% of their mean size), and by 56% in the changes between them, which missed our mark. The first figure is 25% in RPBE, 25% in BEEF-vdW and 30% in r²SCAN+rVV10. Those on a lattice site were off by 0.70 eV (50%) and 0.75 eV (79%), against measurements that we had marked beforehand as weak.", "In random samples, the differences between a case's states and tops moved by a mean 0.01 eV (1% of their mean size) and at most 0.10 eV, in 174 cases, with two more k-points each way in rev-vdW-DF2. Lone atoms' formation energies then moved by a mean 0.01 eV (1% of their mean size) and at most 0.14 eV, in 171 cases. The Bader charges' grid wasn't tested.", "Our DFT code, a second code with its own datasets, differed on the energies between states and tops by a mean 0.02 eV (1% of their mean size) and at most 0.14 eV, in 122 cases, and in r²SCAN+rVV10 by a mean 0.02 eV (1% of their mean size) and at most 0.15 eV, in 122 cases. It didn't repeat the formation energies.", "On lattice sites, a larger slab moved those differences in rev-vdW-DF2 by a mean 0.11 eV (13% of their mean size) and at most 0.53 eV, in 18 cases, and the formation energies by a mean 0.09 eV (5% of their mean size) and at most 0.59 eV, in 20 cases.", "Between the atoms, a larger slab moved those differences in rev-vdW-DF2 by a mean 0.08 eV (4% of their mean size) and at most 0.37 eV, in 9 cases, and the formation energies by a mean 0.05 eV (4% of their mean size) and at most 0.20 eV, in 9 cases.", "With three times the starts, on the same potential, 1 of 119 states and 1 of 15 tops were new or over 0.05 eV lower."], "sites": [{"site_under_the_outermost_atoms_Å": 0.0, "the_guest_lies": "in the site", "formation_energy_eV": {"rev-vdW-DF2": 0.43, "RPBE": 0.42, "BEEF-vdW": 0.44, "r²SCAN+rVV10": 0.51, "range": "0.09 eV, 20% of their mean size", "signs": "agree"}, "energy_over_that_at_4.6_Å_eV": {"rev-vdW-DF2": 0.55, "RPBE": 0.51, "BEEF-vdW": 0.54, "r²SCAN+rVV10": 0.61, "range": "0.10 eV, 18% of their mean size", "signs": "agree"}, "in_rev-vdW-DF2": {"move_off_the_site_Å": 0.14, "height_over_the_clean_face's_outermost_atoms_Å": -0.14, "nearest_neighbours_Å": {"Nb": [2.67, 2.68, 2.81, 2.81, 2.81, 2.81, 3.15, 3.15]}, "bader_charge_e": -0.73, "largest_move_of_a_film_atom_Å": 0.06, "it_and_its_neighbours_Å": "W 0.00 0.00 -0.14; Nb 1.34 -0.94 -2.26; Nb -1.34 0.95 -2.25; Nb 2.64 0.94 0.01; Nb 0.00 2.80 0.01; Nb -2.64 -0.94 0.01; Nb 0.00 -2.80 0.01; Nb -1.35 -1.91 -2.25; Nb 1.35 1.91 -2.25"}}, {"site_under_the_outermost_atoms_Å": 2.2, "the_guest_lies": "in the site", "formation_energy_eV": {"rev-vdW-DF2": -0.09, "RPBE": -0.07, "BEEF-vdW": -0.06, "r²SCAN+rVV10": -0.07, "range": "0.03 eV, of values near zero", "signs": "agree"}, "energy_over_that_at_4.6_Å_eV": {"rev-vdW-DF2": 0.04, "RPBE": 0.03, "BEEF-vdW": 0.04, "r²SCAN+rVV10": 0.04, "range": "0.01 eV, of values near zero", "signs": "too near zero to tell"}, "in_rev-vdW-DF2": {"move_off_the_site_Å": 0.02, "height_over_the_clean_face's_outermost_atoms_Å": -2.26, "nearest_neighbours_Å": {"Nb": [2.74, 2.74, 2.82, 2.82, 2.83, 2.83, 2.83, 2.83, 3.22, 3.22, 3.28, 3.28, 3.29, 3.29]}, "bader_charge_e": -0.7, "largest_move_of_a_film_atom_Å": 0.06, "it_and_its_neighbours_Å": "W 0.00 0.00 -2.26; Nb -1.31 0.93 -0.04; Nb 1.32 -0.93 -0.04; Nb 1.33 -0.94 -4.56; Nb -1.33 0.94 -4.56; Nb -2.67 -0.94 -2.26; Nb 0.00 2.83 -2.26; Nb 2.67 0.94 -2.26; Nb 0.00 -2.83 -2.26; Nb 1.34 1.89 -0.02; Nb -1.34 -1.89 -0.02; Nb -2.68 1.90 -2.26; Nb 2.68 -1.90 -2.26; Nb -1.35 -1.90 -4.58; Nb 1.34 1.90 -4.58"}}, {"site_under_the_outermost_atoms_Å": 4.6, "the_guest_lies": "in the site", "formation_energy_eV": {"rev-vdW-DF2": -0.12, "RPBE": -0.1, "BEEF-vdW": -0.09, "r²SCAN+rVV10": -0.1, "range": "0.03 eV, 29% of their mean size", "signs": "agree"}, "in_rev-vdW-DF2": {"move_off_the_site_Å": 0.02, "height_over_the_clean_face's_outermost_atoms_Å": -4.6, "nearest_neighbours_Å": {"Nb": [2.8, 2.8, 2.82, 2.82, 2.82, 2.82, 2.82, 2.82, 3.27, 3.27, 3.29, 3.29, 3.29, 3.29]}, "bader_charge_e": -0.79, "largest_move_of_a_film_atom_Å": 0.06, "it_and_its_neighbours_Å": "W 0.00 0.00 -4.60; Nb 1.33 -0.94 -6.88; Nb -1.33 0.94 -6.88; Nb -1.33 0.94 -2.30; Nb -2.66 -0.94 -4.60; Nb 0.00 -2.82 -4.60; Nb 2.66 0.94 -4.60; Nb 0.00 2.82 -4.60; Nb 1.33 -0.94 -2.30; Nb -1.34 -1.90 -6.90; Nb 1.34 1.90 -6.90; Nb 1.34 1.90 -2.28; Nb -1.34 -1.90 -2.28; Nb 2.69 -1.90 -4.60; Nb -2.69 1.90 -4.60"}}], "run_times": ["rev-vdW-DF2 single points on a crystal at several volumes in VASP, 2 runs (1 atoms): 382 to 403 s each on 16 vCPUs (AMD EPYC).", "RPBE single points on a crystal at several volumes in VASP, 2 runs (1 atoms): 21 to 25 s each on 16 vCPUs (AMD EPYC, Intel Xeon).", "BEEF-vdW single points on a crystal at several volumes in VASP, 2 runs (1 atoms): 228 to 380 s each on 16 vCPUs (AMD EPYC, Intel Xeon).", "r²SCAN+rVV10 single points on a crystal at several volumes in VASP, 2 runs (1 atoms): 94 to 96 s each on 16 vCPUs (AMD EPYC).", "a search with the learned potential PET-MAD, 4 runs (48 atoms): 29 to 98 s each on 16 vCPUs (AMD EPYC, Intel Xeon).", "rev-vdW-DF2 relaxation of a slab in VASP, with the learned potential PET-MAD choosing the steps, 5 runs (48 atoms): 1,000 to 2,739 s each on 16 vCPUs (AMD EPYC).", "rev-vdW-DF2 single point on a slab in VASP, with Bader's charges by critic2, 4 runs (48 atoms): 806 to 1,199 s each on 16 vCPUs (AMD EPYC, Intel Xeon).", "RPBE, BEEF-vdW and r²SCAN+rVV10 single points on a slab in VASP, 4 runs (48 atoms): 2,765 to 4,447 s each on 16 vCPUs (AMD EPYC).", "rev-vdW-DF2 test for spin in VASP, 4 runs (48 atoms): 1,676 to 1,992 s each on 16 vCPUs (AMD EPYC, Intel Xeon)."]}